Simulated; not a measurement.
{"formula": "Mg2Mn3O8", "space_group": "Pmn2_1", "property": "magnetic ground state among collinear orders", "method": {"name": "r²SCAN+U (U = 1.7 eV on Mn)", "program": "dft", "known_error": "On oxides and halides with a U in our tests, it told rightly whether a magnet has a net moment or is an antiferromagnet in 158 of 184, missed measured ordered moments by 0.3 μB on average, and gave an order to 10 of 11 that really have none. Its competing phases and elements may have used any of our builds. Put on one zero, their energies agreed within 0.13 meV per atom in nine of ten, but about one magnetic run in fifty ended in another state."}, "notes": ["The moments are spins alone, and a site's is that within a sphere whose radius is about 0.4 of its atom's shortest bond.", "A label such as Mn1 counts that element's sites, in the structure's order.", "In our tests on oxides, the gap in r²SCAN with a U missed measured ones by 0.5 eV on average, and was about as often too wide as too narrow."], "caution": "Some of these results are doubtful; see the notes after them.", "values": {"magnetic_order": "ferromagnetic", "kind_of_order_is_decided_in_this_method": true, "net_moment_μB_per_formula_unit": 9.0, "magnetisation_T": 0.79, "site_moments_μB": {"Mn1": 2.61, "Mn2": 2.57, "O2": -0.03}, "list_of_orders": [{"order": "parallel spins", "energy_meV_per_magnetic_atom": 0}, {"order": "spins opposed in none of the Mn2–Mn2 pairs at 2.77 Å, none of the Mn1–Mn2 pairs at 2.83 Å, half at 4.90 Å and all of the Mn2–Mn2 pairs at 4.99 Å", "energy_meV_per_magnetic_atom": 1.8}, {"order": "spins opposed in all of the Mn2–Mn2 pairs at 2.77 Å, none of the Mn1–Mn2 pairs at 2.83 Å, 3/4 at 4.90 Å and half of the Mn2–Mn2 pairs at 4.99 Å", "energy_meV_per_magnetic_atom": 3.5}]}, "structure": {"cell": {"a": 5.762, "b": 4.894, "c": 9.37}, "sites": [["Mg", "2a", 0, 0.1759, 0], ["Mg", "2a", 0, 0.1825, 0.4038], ["Mn", "2a", 0, 0.8172, 0.681], ["Mn", "4b", 0.2403, 0.6748, 0.184], ["O", "2a", 0, 0.1504, 0.7893], ["O", "2a", 0, 0.4856, 0.5754], ["O", "2a", 0, 0.5499, 0.0713], ["O", "2a", 0, 0.8202, 0.2911], ["O", "4b", 0.2207, 0.0095, 0.5647], ["O", "4b", 0.2368, 0.6486, 0.7863]], "relaxed_in": "r²SCAN+U (U = 1.7 eV on Mn)", "starting_structure": "a calculated one from the Alexandria database"}, "ground_state": {"method": "r²SCAN+U", "program": "dft", "energy_above_hull_meV_per_atom": 0}, "notes_on_the_results": {"notes": ["By their coarse meshes of k-points, the list's energies can be several meV off.", "This is the lowest state found from 24 collinear starts. The list's distances and energies, per Mn, are from rougher runs with fewer k-points, on the structure relaxed from parallel spins. With the full k-points, and relaxed only where that promised a gain, the best other state lies 1.8 meV per Mn higher. The list leaves out further states, from +3.5 up."]}}